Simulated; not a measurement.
{"formula": "Ti2Ir2GaAl", "space_group": "P-6m2", "property": "magnetic moments under pressure", "method": {"name": "r²SCAN, from cells of slightly less and more volume with the shape and atoms relaxed, at 0 K", "program": "dft", "known_error": "In our tests of r²SCAN on three strongly magnetic metals, the net moment's fall with pressure was within 12% of the measured one in two of them, but three times too small in YFe₂, and in 29 crystals whose d ln m/d ln V was 1 or more, another meta-GGA found no magnetic order in half, and typically differed by a factor of two in the rest."}, "notes": ["The values leave out spin–orbit coupling."], "caution": "Some of these results are doubtful; see the notes after them.", "structure": {"cell": {"a": 4.377, "c": 5.344}, "sites": [["Ti", "2g", 0, 0, 0.2553], ["Ir", "1c", "1/3", "2/3", 0], ["Ir", "1f", "2/3", "1/3", 0.5], ["Ga", "1d", "1/3", "2/3", 0.5], ["Al", "1e", "2/3", "1/3", 0]], "relaxed_in": "r²SCAN", "starting_structure": "a calculated one from the Open Quantum Materials Database"}, "values": {"log_moment_slope_with_log_volume": 2.7, "hydrostatic_bulk_modulus_GPa": 185}, "ground_state": {"method": "r²SCAN", "program": "dft", "energy_above_hull_meV_per_atom": 105, "magnetic_order": "antiferromagnetic"}, "notes_on_the_results": {"notes": ["With 2% less and more volume (steps of 0.02 in ln V), and the shape and atoms relaxed, in the same magnetic order, the pressure changes by +3.87 and −3.55 GPa, which is a bulk modulus of 185 GPa. Each 1% of volume changes a by 0.25% and c by 0.50%.", "The integral of the spin density's size, which is 0.16 μB per atom, changes by −5.76% when squeezed and by +5.04% when stretched, so d ln m/d ln V is 2.70.", "Its elastic constants didn't settle whether the structure is mechanically stable, and these results are for it with its symmetry kept.", "The remaining notes are on the crystal's structure and ground state.", "DFT often gives a metal weak moments that the real one lacks, so this one's may not be real."]}, "run_times": {"this_property": ["r²SCAN relaxation in a fixed cell, 6 runs (12 atoms, 540 k-points, spin-polarised): from 66 s (2 steps) to 2.8 min (4 steps) on 16 vCPUs (Intel Xeon), summing to 11 min."]}}